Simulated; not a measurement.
{"formula": "SrCu11", "space_group": "I4_1/amd", "property": "orbital make-up of the electronic states", "method": {"name": "r²SCAN, with Löwdin's projections of the states", "program": "our DFT code", "known_error": "In our tests on 61 crystals, our DFT code and VASP agreed within 0.05 eV on a centre and 1 point on a share nine times in ten, but another choice of orbitals often changes a share by 10 to 60% of itself, and typically moves a centre by 0.1 eV, or by 0.3 for an early metal's d and 0.7 for a metal's p."}, "notes": ["Our DFT code projects the states on free atoms' orbitals, made orthogonal by Löwdin's method, and our own script averages over energy, so counts and shares are approximate.", "A shell's centre is the mean energy of the middle 80% of its filled states, over all its element's atoms, and its marks are the means around their 10% and 90% points. Its count includes its share of the bonds, so a formally empty shell has one too.", "Energies are from the Fermi level, and states are counted down to −12 eV. A shell may have gaps between its marks, so its centre is a mean and needn't be a level. Weight in a distant band can pull a mark far out, and the centre too.", "Densities of states are of both spins, and are converged to about 5%, except beside narrow peaks and in dips. Those at the Fermi level are averaged over about 0.1 eV, so beside a steep edge they take in its tail.", "The empty d shell of Sr is projected on for the shares, and not for the counts.", "The d shell of Sr is wide enough to take in part of the neighbours' states, so its weight at the Fermi level can be too high."], "caution": "Some of these results are doubtful; see the notes after them.", "structure": {"origin_choice": 2, "cell": {"a": 10.04, "c": 6.505}, "sites": [["Sr", "4a", 0, 0.75, 0.125], ["Cu", "4b", 0, 0.25, 0.375], ["Cu", "8d", 0, 0, 0.5], ["Cu", "32i", 0.1249, 0.0433, 0.1879]], "relaxed_in": "r²SCAN", "starting_structure": "a calculated one from the Alexandria database"}, "values": {"filled_shells": {"Cu 3d": {"electrons_per_atom": 9.8, "centre_eV": -3.03, "lower_mark_eV": -4.4, "upper_mark_eV": -1.9}}, "states_at_the_fermi_level_per_eV_per_atom": 0.31, "mean_states_per_eV_per_atom_in_ranges_from_the_fermi_level": {"−1.5 to 0 eV": 0.33, "−0.3 to 0 eV": 0.31, "0 to 0.3 eV": 0.33, "0 to 1.5 eV": 0.36}, "shares_at_the_fermi_level_percent": {"Cu 3d": 27, "Sr 4d": 11, "the rest": 62}, "states_at_the_fermi_level_per_eV_per_atom_of_its_element": {"Sr 4d": 0.42, "Cu 3d": 0.092}}, "ground_state": {"method": "r²SCAN", "program": "our DFT code", "energy_above_hull_meV_per_atom": 22, "magnetic_order": "none"}, "notes_on_the_results": {"notes": ["Within 1.5 eV of the Fermi level the density of states, per eV and atom and averaged over about 0.1 eV, is highest (0.56) at the upper end of that range. Within 1.5 eV of the Fermi level it is lowest (0.28) at +0.45 eV.", "The rest of the states lies in shells that aren't named, such as most elements' outer s, or in no orbital, as between the atoms. At the Fermi level it is so large that the named shells are a poor description. Most metals' empty p shells aren't projected on, so their neighbours' counts and shares take in part of that weight."]}, "run_times": {"this_property": ["Our DFT code, r²SCAN single point with density of states, 2 runs (24 atoms, 7×7×7 k-mesh, 12×12×12 k-mesh for the density of states): 83 s to 2.6 min each on 16 vCPUs.", "Of these, the runs added for the analysis of the shells (methods run: r²SCAN) used 41 vCPU-minutes.", "Of these, the runs added for the analysis of the Fermi level (methods run: r²SCAN) used 22 vCPU-minutes.", "A calculation may also rest on runs that weren't added for it."]}}